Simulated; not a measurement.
{"formula": "Zr6TiBi2", "space_group": "P-62m", "property": "optical response and colour of a metal", "method": {"name": "r²SCAN", "program": "dft", "known_error": "In our tests on 21 metals, its reflectance near 633 nm missed the measured one by 4 percentage points in the median, but by 19 to 28 in copper, TiN and AuAl₂, and in an earlier test by 38 in VN."}, "notes": ["The spectrum is that of independent particles, without local fields or spin–orbit coupling. The free electrons' damping isn't calculated, but taken as 0.1 eV. The transitions between bands are smeared by 0.1 eV, and their lifetimes, which would smooth peaks and dips, are left out.", "A reflectance is a flat surface's at normal incidence, and the colour is that of its mirror reflection in daylight. They and ε are means over polarisations. The film is free-standing and has that mean ε, and the sunlight is AM1.5G. The sphere is far smaller than the wavelength, and a value for a range is a mean over photon energy.", "The lowest plasmon is taken as the first energy at which ε₁ rises through zero with an ε₂ under 2, or under 5 if that zero is sharp. The strongest peak of energy loss can lie far higher. Over 8 eV ε₁ often grazes zero, so the plasmon can be many eV wide, and another zero could have counted. Its energy hasn't been tested against measurement."], "structure": {"cell": {"a": 7.842, "c": 3.926}, "sites": [["Zr", "3f", 0.3948, 0, 0], ["Zr", "3g", 0.7596, 0, 0.5], ["Ti", "1a", 0, 0, 0], ["Bi", "2d", "1/3", "2/3", 0.5]], "relaxed_in": "r²SCAN", "starting_structure": "a calculated one from the Open Quantum Materials Database"}, "values": {"unscreened_plasma_energy_of_free_electrons_eV": 1.4, "least_unscreened_plasma_energy_over_polarisations_eV": 1.32, "polarisation_of_plasmon_and_onset": "along c", "lowest_plasmon_eV": 16.25, "interband_onset_eV": null, "reflectance_percent": {"450 nm": 48, "550 nm": 52, "633 nm": 57, "650 nm": 58}, "permittivity_at_633_nm": {"ε1": -1.9, "ε2": 23}, "interband_ε2": {"0.5 eV": 66, "0.75 eV": 53, "1 eV": 39, "1.25 eV": 31, "1.5 eV": 31, "2 eV": 22, "3 eV": 15, "5 eV": 10}, "plasmonic_quality_−ε1/ε2_at_633_nm": 0.08, "colour_CIELAB": {"L*": 78, "a*": 3, "b*": 6, "C*": 6}, "sunlight_absorbed_by_an_opaque_piece_percent": 44, "daylight_through_a_10_nm_film_percent": 25, "width_of_hyperbolic_range_eV": 0.0, "absorption_of_a_small_sphere_in_water_um2_per_um3": {"400 to 700 nm": 14, "700 to 1350 nm": 4.0}, "mean_interband_ε2_from_800_to_2500_nm": 43}, "ground_state": {"method": "r²SCAN", "program": "dft", "energy_above_hull_meV_per_atom": 0, "magnetic_order": "none"}, "notes_on_the_results": {"notes": ["The free electrons' plasma energy is 1.40 eV (1.3 across c and 1.6 along c). The plasmon is given for light polarised along c, where the crystal conducts best. That polarisation's ε₁ first rises through zero at 1.84 eV, but with an ε₂ of 23 that is too damped to count as a plasmon. The lowest zero that is sharp, or has little loss, is the plasmon at 16.25 eV.", "For light polarised along c, the ε₂ of the transitions between bands is already over 1 at 0.3 eV, the lowest energy that is looked at, so no onset is given. A clear window, in which it stays under 1 just above the plasmon, is looked for only where the plasmon lies under 5 eV.", "At 633 nm, by axis, ε is −3.6 + 24i across c and 1.4 + 20i along c. Depending on the polarisation, it reflects 60% across c and 53% along c, a contrast of 7 points.", "The absorption of a small sphere of it in water has no strong, clear peak between 0.5 and 5 eV, but rises to 51 μm² per μm³ by 5 eV. The sphere's plasmon needs ε₁ near −3.5 and a small ε₂.", "From 1.85 eV to 2.43 eV, ε₁ is negative for one polarisation and positive for another, and that is the widest of several such stretches. But to count as hyperbolic it has to be larger in size than ε₂ in both, and no such range is 0.05 eV wide. Within that stretch it comes nearest at 2.16 eV, where ε is −3.7 + 17i across c and 4.0 + 20i along c."]}, "run_times": {"this_property": ["r²SCAN single point with independent-particle optics (9 atoms, 396 k-points, 152 bands, k·p interpolation between the k-points): 1.8 min on 4 vCPUs (AMD EPYC)."]}}